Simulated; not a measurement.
{"formula": "Ti3TeO8", "space_group": "P1", "property": "Raman spectrum", "method": {"name": "harmonic modes at Γ, from force constants, Born charges and Raman tensors by perturbation theory in r²SCAN, with Placzek's formula for a powder's areas at 532 nm and 300 K, off resonance", "program": "The DFT code, with our own scripts for the modes, their symmetries and their areas", "known_error": "In our tests on 40 insulators, half of 110 measured Raman lines were met within 1.4%, and nine in ten within 7%; the line of largest area was the one that is measured strongest in 8 of 10 crystals (whose spectra we took from memory), and no efficiency was set against a measured one."}, "notes": ["Strongest means of largest area. Widths aren't calculated, and a narrow line may stand taller.", "Only a few kinds of bond are examined in naming a mode's motion, so it may also stretch others.", "Stability away from Γ wasn't calculated.", "The values leave out spin–orbit coupling.", "The remaining notes are on the crystal's structure and ground state.", "In a wide-gap oxide of Ti, V, Nb, Ta, Mo or W, the gap in r²SCAN is typically 0 to 15% below the measured edge of absorption, by our tests."], "caution": "Some of these results are doubtful; see the notes after them.", "values": {"lines_allowed_by_symmetry": 33, "strongest_line_cm-1": 712, "strongest_line_percent_of_area": 20, "strongest_line_efficiency_1e-9_per_cm_per_sr": 140, "total_efficiency_1e-9_per_cm_per_sr": 670, "lines": [{"frequency_cm-1": 49, "symmetry": "A", "area_percent_of_strongest": null, "kinetic_energy_and_motion": "O 54%, Ti 37%"}, {"frequency_cm-1": 94, "symmetry": "A", "area_percent_of_strongest": 18, "kinetic_energy_and_motion": "O 57%, Ti 29%"}, {"frequency_cm-1": 105, "symmetry": "A", "area_percent_of_strongest": 12, "kinetic_energy_and_motion": "O 75%, Ti 24%"}, {"frequency_cm-1": 114, "symmetry": "A", "area_percent_of_strongest": 18, "kinetic_energy_and_motion": "O 77%"}, {"frequency_cm-1": 137, "symmetry": "A", "area_percent_of_strongest": 16, "kinetic_energy_and_motion": "O 43%, Te 38%, Ti 18%"}, {"frequency_cm-1": 152, "symmetry": "A", "area_percent_of_strongest": 10, "kinetic_energy_and_motion": "O 59%, Te 24%, Ti 17%"}, {"frequency_cm-1": 169, "symmetry": "A", "area_percent_of_strongest": 3, "kinetic_energy_and_motion": "O 72%, Ti 21%"}, {"frequency_cm-1": 180, "symmetry": "A", "area_percent_of_strongest": 12, "kinetic_energy_and_motion": "O 65%, Ti 20%"}, {"frequency_cm-1": 204, "symmetry": "A", "area_percent_of_strongest": 8, "kinetic_energy_and_motion": "O 87%"}, {"frequency_cm-1": 228, "symmetry": "A", "area_percent_of_strongest": 7, "kinetic_energy_and_motion": "O 66%, Ti 30%"}, {"frequency_cm-1": 239, "symmetry": "A", "area_percent_of_strongest": 16, "kinetic_energy_and_motion": "O 80%"}, {"frequency_cm-1": 249, "symmetry": "A", "area_percent_of_strongest": 5, "kinetic_energy_and_motion": "O 64%, Ti 24%"}, {"frequency_cm-1": 284, "symmetry": "A", "area_percent_of_strongest": 4, "kinetic_energy_and_motion": "O 78%"}, {"frequency_cm-1": 293, "symmetry": "A", "area_percent_of_strongest": 5, "kinetic_energy_and_motion": "O 69%, Ti 30%"}, {"frequency_cm-1": 298, "symmetry": "A", "area_percent_of_strongest": 6, "kinetic_energy_and_motion": "O 78%, Ti 17%"}, {"frequency_cm-1": 307, "symmetry": "A", "area_percent_of_strongest": 7, "kinetic_energy_and_motion": "O 82%, Ti 15%"}, {"frequency_cm-1": 319, "symmetry": "A", "area_percent_of_strongest": 13, "kinetic_energy_and_motion": "O 80%, Ti 19%"}, {"frequency_cm-1": 335, "symmetry": "A", "area_percent_of_strongest": 12, "kinetic_energy_and_motion": "O 71%, Ti 27%"}, {"frequency_cm-1": 365, "symmetry": "A", "area_percent_of_strongest": 81, "kinetic_energy_and_motion": "O 74%, Ti 16%"}, {"frequency_cm-1": 416, "symmetry": "A", "area_percent_of_strongest": 3, "kinetic_energy_and_motion": "O 64%, Ti 31%"}, {"frequency_cm-1": 449, "symmetry": "A", "area_percent_of_strongest": 23, "kinetic_energy_and_motion": "O 81%, Ti 16%"}, {"frequency_cm-1": 478, "symmetry": "A", "area_percent_of_strongest": "<1", "kinetic_energy_and_motion": "O 50%, Ti 43%"}, {"frequency_cm-1": 543, "symmetry": "A", "area_percent_of_strongest": 7, "kinetic_energy_and_motion": "Ti 58%, O 41%"}, {"frequency_cm-1": 569, "symmetry": "A", "area_percent_of_strongest": 2, "kinetic_energy_and_motion": "Ti 63%, O 37%"}, {"frequency_cm-1": 594, "symmetry": "A", "area_percent_of_strongest": 5, "kinetic_energy_and_motion": "Ti 55%, O 45%; stretches Ti–O"}, {"frequency_cm-1": 653, "symmetry": "A", "area_percent_of_strongest": 14, "kinetic_energy_and_motion": "O 77%, Ti 23%; stretches Ti–O"}, {"frequency_cm-1": 669, "symmetry": "A", "area_percent_of_strongest": 9, "kinetic_energy_and_motion": "O 75%, Ti 25%; stretches Ti–O"}, {"frequency_cm-1": 673, "symmetry": "A", "area_percent_of_strongest": 8, "kinetic_energy_and_motion": "O 75%, Ti 24%; stretches Ti–O"}, {"frequency_cm-1": 697, "symmetry": "A", "area_percent_of_strongest": 49, "kinetic_energy_and_motion": "O 80%, Ti 18%; stretches Ti–O"}, {"frequency_cm-1": 712, "symmetry": "A", "area_percent_of_strongest": 100, "kinetic_energy_and_motion": "O 74%, Ti 25%; stretches Ti–O"}, {"frequency_cm-1": 884, "symmetry": "A", "area_percent_of_strongest": 10, "kinetic_energy_and_motion": "O 88%; stretches Ti–O and Te–O"}, {"frequency_cm-1": 911, "symmetry": "A", "area_percent_of_strongest": 3, "kinetic_energy_and_motion": "O 93%; stretches Ti–O"}, {"frequency_cm-1": 935, "symmetry": "A", "area_percent_of_strongest": 3, "kinetic_energy_and_motion": "O 92%; stretches Ti–O"}], "optical_modes_by_where_symmetry_allows_them": {"Raman and infrared": "33A"}, "mean_electronic_permittivity": 3.52}, "structure": {"cell": {"a": 5.385, "b": 5.452, "c": 7.682, "alpha": 84.19, "beta": 85.38, "gamma": 76.59}, "sites": [["Ti", "1a", 0, 0, 0], ["Ti", "1a", 0.1795, 0.4974, 0.7524], ["Ti", "1a", 0.4777, 1.0038, 0.2561], ["Te", "1a", 0.7536, 0.4003, 0.4919], ["O", "1a", 0.0982, 0.1935, 0.8117], ["O", "1a", 0.0973, 0.678, 0.9435], ["O", "1a", 0.1498, 0.0395, 0.1947], ["O", "1a", 0.5214, 0.4858, 0.6837], ["O", "1a", 0.4903, 0.2165, 0.4125], ["O", "1a", 0.6211, 0.6725, 0.3305], ["O", "1a", 0.6591, 0.0794, 0.0567], ["O", "1a", 0.971, 0.624, 0.5826]], "relaxed_in": "r²SCAN", "starting_structure": "a calculated one from the Alexandria database"}, "ground_state": {"method": "r²SCAN", "program": "dft", "energy_above_hull_meV_per_atom": 137, "magnetic_order": "none"}, "notes_on_the_results": {"notes": ["Its lines under 50 cm⁻¹ aren't counted among the strongest, in the shares or in the efficiencies. They lie close to the laser's own line, and their areas go nearly as the inverse square of an unsure frequency. As calculated, and in percent of the strongest line above 50 cm⁻¹, the area is 12 at 49 cm⁻¹.", "The line at 365 cm⁻¹ is 81% as strong as the strongest, so a small error could make them change places.", "In the vibration at 712 cm⁻¹, with the largest move of an atom taken as 0.1 Å, the first-order changes of length include −0.12 to +0.14 Å for Ti–O (1.77 to 1.86 Å long, and changing most at 1.77) and −0.07 to +0.10 Å for Te–O (1.88 to 2.08 Å long, and changing most at 1.88).", "For the three strongest lines above 50 cm⁻¹, the sites with at least 15% of the kinetic energy are: O5 (29%), O6 (25%) and Ti3 (17%) in the A line at 712 cm⁻¹; O6 (22%) in the A line at 365 cm⁻¹; O4 (38%) and O8 (16%) in the A line at 697 cm⁻¹. An element's sites are numbered in the structure's order.", "Polar modes are given at their transverse frequencies, with only the Raman area that is scattered within about 15 cm⁻¹ of those. Their longitudinal and oblique waves scatter at other frequencies, up to 963 cm⁻¹, and are left out of the lines, the total and the shares."]}, "run_times": {"this_property": ["r²SCAN DFPT Γ-point phonons, permittivity and Born charges with their ground state (12 atoms, 60 k-points, further k-points of its own for the field's response): 53 s on 16 vCPUs (Intel Xeon).", "r²SCAN DFPT Raman tensors and χ⁽²⁾ with their ground state (12 atoms, 18 k-points, 48-point k-mesh for the density and further k-points of its own for the field's response): 81 s on 16 vCPUs (Intel Xeon).", "Together these used 36 vCPU-minutes."]}}